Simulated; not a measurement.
{"formula": "Li3IrO4", "space_group": "C2/m", "property": "altermagnetism and spin splitting", "method": {"name": "r²SCAN", "program": "dft", "known_error": "Its classing of a given order agreed with a second analysis for all 137 antiferromagnets in our tests, so it is as sure as the calculated order and structure."}, "notes": ["These values belong to the calculated collinear order, which may well not be the real one, and another order would have others.", "In the calculated order, spins are opposed in half of the Ir–Ir pairs at 3.06 Å. The real crystal's pattern can be another.", "The values leave out spin–orbit coupling.", "The remaining notes are on the crystal's structure and ground state.", "With spin–orbit coupling a gap in r²SCAN is usually too narrow, so it needn't be nearer the real one than the gap without.", "The magnetic orders were compared without spin–orbit coupling, which is strong on Ir, and can change which is lowest.", "r²SCAN can choose the wrong magnetic order, or give one to a crystal that really has none."], "caution": "The crystal's structure or ground state is in some doubt; see the notes after the results.", "values": {"is_altermagnet": false, "largest_spin_moment_within_a_sphere_μB": 0.78}, "structure": {"cell": {"a": 9.665, "b": 3.058, "c": 4.986, "beta": 102.65}, "sites": [["Li", "2a", 0, 0, 0], ["Li", "4i", 0.2516, 0, 0.7712], ["Ir", "2d", 0, 0.5, 0.5], ["O", "4i", 0.1128, 0, 0.3917], ["O", "4i", 0.38, 0, 0.1434]], "relaxed_in": "r²SCAN", "starting_structure": "a calculated one from the Open Quantum Materials Database"}, "ground_state": {"method": "r²SCAN", "program": "dft", "energy_above_hull_meV_per_atom": 0, "magnetic_order": "antiferromagnetic"}, "notes_on_the_results": {"notes": ["It isn't an altermagnet, since a translation takes one spin's atoms to the other's, which makes the two spins' bands the same at every k-point. None of the orders that were searched is one.", "The remaining notes are on the crystal's structure and ground state.", "Without a U, the gap in r²SCAN of a compound with moments on an open d shell can be several times too narrow.", "By the formula's charges, its Ir has four 5d electrons, and in an octahedron spin–orbit coupling usually leaves such an ion with no moment (J = 0). So the real crystal may well have no moments on Ir, and no order of them. In our tests K₂OsBr₆ and Ba₂YIrO₆ kept their moments even with the coupling, though both are really non-magnetic (Warzanowski et al., doi:10.1103/PhysRevB.108.125120, 2023; and Hammerath et al., arXiv:1707.06027, 2017)."]}}